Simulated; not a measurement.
{"formula": "In3SnS6", "space_group": "P2_1/m", "property": "relaxed structure and formation energy", "method": {"name": "r²SCAN+rVV10", "program": "dft"}, "notes": ["DFT took every step of the relaxation. No distortion of lower symmetry was looked for, except any that an order of spins or orbitals brings, so the crystal may be unstable against one.", "The values with spin–orbit coupling rest on a further run, with no atom moved. All the others leave it out.", "The hull is built from a list of measured and predicted phases of these elements, in the same method. Most of those were relaxed by a learned potential and then loosely by DFT, which in a few left the potential's cell as it was.", "The states at the Fermi level are averaged over about 0.1 eV.", "A label such as In1 counts that element's sites, in the structure's order.", "The formation energy is relative to fcc In, grey Sn and orthorhombic S₈.", "Our list of phases has no other structure of this formula, so none was compared."], "caution": "Some of these results are doubtful; see the notes after them.", "structure": {"cell": {"a": 11.17, "b": 3.737, "c": 11.362, "beta": 114.31}, "sites": [["In", "2e", 0.0662, 0.25, 0.1724], ["In", "2e", 0.3163, 0.25, 0.8975], ["In", "2e", 0.7906, 0.25, 0.5238], ["Sn", "2e", 0.4709, 0.25, 0.2732], ["S", "2e", 0.0467, 0.25, 0.3931], ["S", "2e", 0.1043, 0.25, 0.9406], ["S", "2e", 0.4093, 0.25, 0.5551], ["S", "2e", 0.5733, 0.25, 0.9206], ["S", "2e", 0.7141, 0.25, 0.264], ["S", "2e", 0.7535, 0.25, 0.7378]], "relaxed_in": "r²SCAN+rVV10", "before_relaxation": {"source": "a calculated one from the Alexandria database", "space_group": "P2_1/m", "cell": {"a": 11.253, "b": 3.771, "c": 11.892, "beta": 114.61}, "sites": [["In", "2e", 0.0612, 0.25, 0.1808], ["In", "2e", 0.3114, 0.25, 0.8924], ["In", "2e", 0.7785, 0.25, 0.5359], ["Sn", "2e", 0.483, 0.25, 0.2608], ["S", "2e", 0.0557, 0.25, 0.3983], ["S", "2e", 0.1048, 0.25, 0.9373], ["S", "2e", 0.4157, 0.25, 0.5639], ["S", "2e", 0.5685, 0.25, 0.9218], ["S", "2e", 0.7213, 0.25, 0.2632], ["S", "2e", 0.7578, 0.25, 0.7465]]}}, "values": {"formation_energy_eV_per_atom": -0.623, "energy_above_hull_meV_per_atom": 87, "cohesive_energy_eV_per_atom": 3.61, "band_gap_eV": 0.0, "states_at_fermi_level_per_eV_per_atom": 0.09, "unenhanced_sommerfeld_coefficient_mJ_per_K2_per_mol_of_atoms": 0.21, "density_g_per_cm3": 5.04, "volume_Å3_per_atom": 21.61, "magnetic_order": "none", "formation_energy_with_spin_orbit_eV_per_atom": -0.62, "band_gap_with_spin_orbit_eV": 0.0, "states_at_fermi_level_with_spin_orbit_per_eV_per_atom": 0.09, "dimensions_of_bonding": 3, "is_polar": false, "nearest_neighbours_Å": {"In–S": 2.5, "Sn–S": 2.63}, "neighbours": {"In1, In2 and In3": "6 S at 2.50 to 2.84 Å [InS₆ octahedron, uneven bonds, angles 78 to 106°]", "Sn": "7 S at 2.63 to 3.09 Å [1 more S at 3.54 Å]", "S1": "3 In (2 at 2.50 and 1 at 2.60 Å)", "S2": "4 In (2 at 2.60, 1 at 2.61 and 1 at 2.84 Å)", "S3": "2 Sn at 2.63 Å and 2 In at 2.76 Å", "S4": "3 In (2 at 2.68 and 1 at 2.77 Å) and 2 Sn at 2.77 Å", "S5": "3 In (2 at 2.54 and 1 at 2.71 Å) and 1 Sn at 2.76 Å", "S6": "3 In at 2.63 Å and 2 Sn at 3.09 Å"}, "shortest_distances_of_other_pairs_Å": {"In–Sn": 3.53, "In–In": 3.66, "Sn–Sn": 3.74}, "lowest_mixture_of_other_formulas": [{"formula": "In2S3", "space_group": "I4_1/amd", "share_of_atoms": 0.75, "formation_energy_eV_per_atom": -0.772, "structure_is_from": "the Materials Project"}, {"formula": "Sn2S3", "space_group": "Pnma", "share_of_atoms": 0.25, "formation_energy_eV_per_atom": -0.523, "structure_is_from": "the Materials Project"}], "energy_above_that_mixture_meV_per_atom": 87, "lower_form_from_a_second_start": {"space_group": "P2_1/m", "cell": {"a": 12.131, "b": 3.76, "c": 10.752, "beta": 114.62}, "sites": [["In", "2e", 0.0394, 0.25, 0.1559], ["In", "2e", 0.3587, 0.25, 0.8967], ["In", "2e", 0.7801, 0.25, 0.5035], ["Sn", "2e", 0.413, 0.25, 0.3122], ["S", "2e", 0.0686, 0.25, 0.4028], ["S", "2e", 0.1077, 0.25, 0.9538], ["S", "2e", 0.4109, 0.25, 0.5587], ["S", "2e", 0.576, 0.25, 0.9117], ["S", "2e", 0.7549, 0.25, 0.2593], ["S", "2e", 0.7548, 0.25, 0.733]]}}, "notes_on_the_results": {"notes": ["In a separate calculation of its elastic constants at 0 K, a strain lowered the structure's energy, so it came out mechanically unstable. These values are for it undistorted.", "Through its 6 S, In1 shares edges with 6 In and 1 Sn, and corners with 3 In (In–S–In 116 to 132°) and 2 Sn. Through its 6 S, In2 shares edges with 4 In and 3 Sn, and corners with 5 In (In–S–In 116 to 132°) and 2 Sn. Through its 6 S, In3 shares a face with 1 Sn, edges with 4 In, and corners with 2 In (In–S–In 132°) and 4 Sn. Through its 7 S, Sn shares faces with 1 In and 2 Sn, edges with 4 In, and corners with 8 In.", "The crystal's strongest bonds, judged by their lengths, formed layers before its relaxation, and now form a three-dimensional network. A bond that joins them, In–S, has shortened from 3.13 to 2.84 Å.", "Started from a learned potential's guess instead, DFT relaxes the crystal into another form, with space group P2_1/m and 22.29 Å³ per atom, which is 15 meV per atom lower, and which the energy above the hull doesn't count.", "Neighbours in that form: In1 has 6 S (4 at 2.52 to 2.63 and 2 at 2.95 Å). In2 has 6 S (5 at 2.51 to 2.65 and 1 at 3.35 Å) [InS₅ square pyramid; 1 more S at 3.94 Å]. In3 has 6 S at 2.51 to 2.84 Å [InS₆ octahedron, uneven bonds, angles 79 to 100°]. Sn has 7 S (3 at 2.66, 2 at 2.75 and 2 at 3.10 Å). S1 and S5 have 3 In at 2.51 to 2.53 Å. S2 has 4 In (2 at 2.52, 1 at 2.63 and 1 at 3.35 Å). S3 has 3 Sn (1 at 2.66 and 2 at 2.75 Å) and 2 In at 2.84 Å. S4 has 3 In (1 at 2.57 and 2 at 2.65 Å) and 2 Sn at 3.10 Å. S6 has 3 In (1 at 2.61 and 2 at 2.95 Å) and 2 Sn at 2.66 Å. The shortest In–In distance is 3.61 Å and Sn–Sn 3.76 Å.", "The other values and the later notes are of the crystal, and not of that form.", "No moments survive from a start with parallel spins.", "Its electrons could fill whole bands, but these overlap the next by at least 1.17 eV."], "on_the_method": {"known_error": "On compounds with a large volume per atom in our tests, it missed measured formation enthalpies by 0.06 eV per atom and volumes by 1.7% on average. Its competing phases and elements may have used any of our builds. Put on one zero, their energies agreed within 0.13 meV per atom in nine of ten, but about one magnetic run in fifty ended in another state."}}, "run_times": {"relaxation_and_ground_state": ["The learned potential PET-MAD, first guess at the structure, which DFT may not use (20 atoms): 15 s on 4 vCPUs (AMD EPYC).", "r²SCAN+rVV10 single point, 17 runs: from 6 s (20 atoms, 96 k-points, light settings) to 30 s (40 atoms, 48 k-points, spin-polarised, light settings) on 16 vCPUs (AMD EPYC), summing to 4.0 min.", "r²SCAN+rVV10 relaxation, 3 runs (20 atoms): from 12 s (90 k-points, 4 steps) to 24 s (84 k-points, 7 steps) on 16 vCPUs (AMD EPYC), summing to 54 s.", "r²SCAN+rVV10 single point with band energies (20 atoms, 120 k-points, bands at 165 k-points): 30 s on 16 vCPUs (AMD EPYC).", "r²SCAN+rVV10 single point with density of states (20 atoms, 48 k-points, 384-point k-mesh for the density of states): 22 s on 16 vCPUs (AMD EPYC).", "r²SCAN+rVV10+SOC single point with density of states (20 atoms, 48 k-points, 384-point k-mesh for the density of states): 59 s on 16 vCPUs (AMD EPYC).", "Together these used 1.8 vCPU-hours."]}}